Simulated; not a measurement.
{"formula": "Cs4Sn3Br10", "space_group": "I4/mmm", "property": "effective masses", "method": {"name": "r²SCAN+rVV10 without spin–orbit coupling or phonons, as the bare bands' conductivity masses, averaged over each edge's carriers at 300 K", "program": "The DFT code and BoltzTraP2 26.3.1", "known_error": "In our tests against HSE06 with spin–orbit coupling, r²SCAN's mean masses were 8% off for the electrons of 12 semiconductors and 13% off for the holes of nine, which were mostly too light."}, "notes": ["A carrier's mass is the harmonic mean over directions.", "The distance to the next band is the least at one k-point, among the states within 0.1 eV of the edge.", "Spin–orbit coupling on its heavy atoms can change the masses markedly.", "Values are capped at 50 mₑ. A heavier mass is only rough, and the interpolation's noise can make it far too light.", "Coordinates of k are in the reciprocal axes of the conventional cell.", "The remaining notes are on the crystal's structure and ground state.", "With spin–orbit coupling a gap in r²SCAN+rVV10 is usually too narrow, so it needn't be nearer the real one than the gap without."], "caution": "The crystal's structure or ground state is in some doubt; see the notes after the results.", "structure": {"cell": {"a": 5.769, "c": 40.776}, "sites": [["Cs", "4e", 0, 0, 0.3008], ["Cs", "4e", 0, 0, 0.4317], ["Sn", "2a", 0, 0, 0], ["Sn", "4e", 0, 0, 0.1432], ["Br", "4c", 0, 0.5, 0], ["Br", "4e", 0, 0, 0.0709], ["Br", "4e", 0, 0, 0.2138], ["Br", "8g", 0, 0.5, 0.1396]], "relaxed_in": "r²SCAN+rVV10", "starting_structure": "a calculated one from the Alexandria database"}, "values": {"electron_mass_mₑ": 0.26, "electron_masses_by_direction_mₑ": {"in the ab plane": 0.17, "along c": 12}, "electron_density_of_states_mass_mₑ": 0.73, "effective_density_of_conduction_states_at_300_K_per_cm3": 1.6e+19, "conduction_bottom_at": "zone-boundary point k = (0.5, 0.5, 0)", "distance_to_the_next_conduction_band_eV": 0.0, "hole_mass_mₑ": 0.14, "hole_masses_by_direction_mₑ": {"in the ab plane": 0.091, "along c": "over 50"}, "hole_density_of_states_mass_mₑ": 0.32, "effective_density_of_valence_states_at_300_K_per_cm3": 4.5e+18, "valence_top_at": "zone-boundary point k = (0.5, 0.5, 0)", "distance_to_the_next_valence_band_eV": 0.43}, "ground_state": {"method": "r²SCAN+rVV10", "program": "dft", "energy_above_hull_meV_per_atom": 7, "magnetic_order": "none"}, "notes_on_the_results": {"notes": ["Holes, whose edge lies at the zone-boundary point k = (0.5, 0.5, 0): 0.091 mₑ in the ab plane and over 30000 along c, with a harmonic mean of 0.14. Their density-of-states mass, with all bands and valleys, is 0.32 mₑ. At the edge's own wavevector, the next band lies 0.45 eV lower. Among the states within 0.1 eV of the edge, that vertical distance falls to about 0.43 eV.", "The remaining notes are on the crystal's structure and ground state.", "At its size, the gap in r²SCAN+rVV10 is typically 20 to 40% too narrow, by our tests, and can be under half the real one."]}, "run_times": {"this_property": ["r²SCAN+rVV10 single point with band energies, 6 runs (17 atoms, 25 k-points): from 8 s (bands at 15 k-points) to 46 s (bands at 320 k-points) on 16 vCPUs (Intel Xeon), summing to 3.3 min.", "BoltzTraP2, band interpolation and Boltzmann transport (17 atoms, 8 bands, 414 irreducible k-points): 4 s on 4 vCPUs (Intel Xeon).", "Together these used 53 vCPU-minutes."]}}